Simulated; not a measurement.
{"formula": "ZrAgAuIn", "space_group": "F-43m", "property": "orbital make-up of the electronic states", "method": {"name": "r²SCAN, with Löwdin's projections of the states", "program": "our DFT code", "known_error": "In our tests on 61 crystals, our DFT code and VASP agreed within 0.05 eV on a centre and 1 point on a share nine times in ten, but another choice of orbitals often changes a share by 10 to 60% of itself, and typically moves a centre by 0.1 eV, or by 0.3 for an early metal's d and 0.7 for a metal's p."}, "notes": ["Our DFT code projects the states on free atoms' orbitals, made orthogonal by Löwdin's method, and our own script averages over energy, so counts and shares are approximate.", "A shell's centre is the mean energy of the middle 80% of its filled states, over all its element's atoms, and its marks are the means around their 10% and 90% points. Its count includes its share of the bonds, so a formally empty shell has one too.", "Energies are from the Fermi level, and states are counted down to −12 eV, or −17 for Zr 4d, In 5s and In 5p. A shell may have gaps between its marks, so its centre is a mean and needn't be a level. Weight in a distant band can pull a mark far out, and the centre too.", "Densities of states are of both spins, and are converged to about 5%, except beside narrow peaks and in dips. Those at the Fermi level are averaged over about 0.1 eV, so beside a steep edge they take in its tail.", "The rest of the states lies in shells that aren't named, such as most elements' outer s, or in no orbital, as between the atoms. Most metals' empty p shells aren't projected on, so their neighbours' counts and shares take in part of that weight.", "These states are calculated without spin–orbit coupling, which would split Au 5d and In 5p."], "values": {"filled_shells": {"Zr 4d": {"electrons_per_atom": 3.2, "centre_eV": -2.81, "lower_mark_eV": -6.6, "upper_mark_eV": -0.5}, "Ag 4d": {"electrons_per_atom": 9.7, "centre_eV": -5.86, "lower_mark_eV": -6.6, "upper_mark_eV": -4.7}, "Au 5d": {"electrons_per_atom": 9.5, "centre_eV": -5.62, "lower_mark_eV": -6.5, "upper_mark_eV": -4.3}, "In 5s": {"electrons_per_atom": 1.2, "centre_eV": -6.91, "lower_mark_eV": -8.9, "upper_mark_eV": -2.7}, "In 5p": {"electrons_per_atom": 2.7, "centre_eV": -3.62, "lower_mark_eV": -6.9, "upper_mark_eV": -1.1}}, "states_at_the_fermi_level_per_eV_per_atom": 0.36, "mean_states_per_eV_per_atom_in_ranges_from_the_fermi_level": {"−1.5 to 0 eV": 0.35, "−0.3 to 0 eV": 0.29, "0 to 0.3 eV": 0.45, "0 to 1.5 eV": 0.82}, "shares_at_the_fermi_level_percent": {"Zr 4d": 61, "In 5p": 15, "Au 5d": 7, "Ag 4d": 2, "In 5s": 1, "the rest": 13}, "states_at_the_fermi_level_per_eV_per_atom_of_its_element": {"Zr 4d": 0.87, "Ag 4d": 0.032, "Au 5d": 0.1, "In 5s": 0.016, "In 5p": 0.22}}, "structure": {"cell": {"a": 6.76}, "sites": [["Zr", "4a", 0, 0, 0], ["Ag", "4c", 0.25, 0.25, 0.25], ["Au", "4d", 0.75, 0.75, 0.75], ["In", "4b", 0.5, 0.5, 0.5]], "relaxed_in": "r²SCAN", "starting_structure": "a calculated one from the Open Quantum Materials Database"}, "ground_state": {"method": "r²SCAN", "program": "our DFT code", "energy_above_hull_meV_per_atom": 112, "magnetic_order": "none"}, "notes_on_the_results": {"notes": ["Within 1.5 eV of the Fermi level the density of states, per eV and atom and averaged over about 0.1 eV, is highest (1.68) at +0.95 eV. It stays above half of that from +0.73 to +1.28 eV. Within 1.5 eV of the Fermi level it is lowest (0.21) at −0.50 eV."]}, "run_times": {"this_property": ["Our DFT code, r²SCAN single point with density of states (4 atoms, 9×9×9 k-mesh, 17×17×17 k-mesh for the density of states): 21 s on 4 vCPUs (AMD EPYC)."]}}